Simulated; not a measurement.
{"formula": "Sr2CoSbO6", "space_group": "C2/m", "property": "infrared spectrum", "method": {"name": "r²SCAN+U (U = 2.3 eV on Co), from the harmonic vibrations at Γ and the Born charges, with those charges from Berry phases, and with the electronic permittivity in HSE06", "program": "dft", "known_error": "In our tests of r²SCAN on 200 measured infrared and Raman lines of 41 crystals, half of the frequencies were within 1.6% and nine in ten within 7%, soft ones worst, but no intensity was compared with a measurement; none of those tests was on a magnet."}, "notes": ["In our tests HSE06's electronic permittivity was 5% below the measured one in MnO, and 7 to 25% below PBEsol+U's in four oxides.", "By symmetry, the optical modes are 7Ag + 5Bg, seen in Raman spectra alone; and 6Au + 9Bu, seen in infrared spectra alone.", "Only a few kinds of bond are examined in naming a mode's motion, so it may also stretch others.", "The lines are at their harmonic, transverse frequencies. Stability away from Γ wasn't calculated. Intensities are areas, averaged over directions and for a mole of the formula as it's written. A relative one has the largest as 100, and is null where symmetry forbids the line. Brackets give the direction of the field that is absorbed. Only the main shares of the kinetic energy are given.", "The values leave out spin–orbit coupling.", "The remaining notes are on the crystal's structure and ground state.", "In our tests on oxides, the gap in r²SCAN with a U missed measured ones by 0.5 eV on average, and was about as often too wide as too narrow.", "r²SCAN+U can choose the wrong magnetic order, or give one to a crystal that really has none."], "caution": "Some of these results are doubtful; see the notes after them.", "structure": {"cell": {"a": 9.544, "b": 5.648, "c": 5.687, "beta": 126.13}, "sites": [["Sr", "4i", 0.2497, 0, 0.7481], ["Co", "2a", 0, 0, 0], ["Sb", "2d", 0, 0.5, 0.5], ["O", "4i", 0.2435, 0, 0.1934], ["O", "8j", 0.0271, 0.2548, 0.2837]], "relaxed_in": "r²SCAN+U (U = 2.3 eV on Co)", "starting_structure": "a calculated one from the Materials Project"}, "values": {"infrared_active_lines": 15, "strongest_line_cm-1": 254, "its_intensity_km_per_mol": 1959, "total_intensity_km_per_mol": 9968, "highest_polar_longitudinal_frequency_cm-1": 778, "lines": [{"frequency_cm-1": 44, "symmetry": "Bg", "relative_intensity": null, "raman_active": true, "kinetic_energy": "O 100%"}, {"frequency_cm-1": 56, "symmetry": "Bg", "relative_intensity": null, "raman_active": true, "kinetic_energy": "O 96%"}, {"frequency_cm-1": 135, "symmetry": "Bg", "relative_intensity": null, "raman_active": true, "kinetic_energy": "Sr 95%"}, {"frequency_cm-1": 139, "symmetry": "Au (∥ b)", "relative_intensity": 21, "raman_active": false, "kinetic_energy": "Sr 58%, O 25%"}, {"frequency_cm-1": 141, "symmetry": "Ag", "relative_intensity": null, "raman_active": true, "kinetic_energy": "Sr 82%, O 18%"}, {"frequency_cm-1": 143, "symmetry": "Bu (⊥ b)", "relative_intensity": 14, "raman_active": false, "kinetic_energy": "Sr 61%, Sb 17%, O 15%"}, {"frequency_cm-1": 145, "symmetry": "Ag", "relative_intensity": null, "raman_active": true, "kinetic_energy": "Sr 96%"}, {"frequency_cm-1": 166, "symmetry": "Bu (⊥ b)", "relative_intensity": 11, "raman_active": false, "kinetic_energy": "Sr 61%, Sb 18%"}, {"frequency_cm-1": 178, "symmetry": "Ag", "relative_intensity": null, "raman_active": true, "kinetic_energy": "O 78%, Sr 22%"}, {"frequency_cm-1": 229, "symmetry": "Au (∥ b)", "relative_intensity": 24, "raman_active": false, "kinetic_energy": "O 61%, Co 36%"}, {"frequency_cm-1": 237, "symmetry": "Bu (⊥ b)", "relative_intensity": 64, "raman_active": false, "kinetic_energy": "Co 57%, O 33%"}, {"frequency_cm-1": 244, "symmetry": "Au (∥ b)", "relative_intensity": 21, "raman_active": false, "kinetic_energy": "O 63%, Co 35%"}, {"frequency_cm-1": 254, "symmetry": "Bu (⊥ b)", "relative_intensity": 100, "raman_active": false, "kinetic_energy": "O 59%, Co 35%"}, {"frequency_cm-1": 261, "symmetry": "Au (∥ b)", "relative_intensity": 1, "raman_active": false, "kinetic_energy": "O 99%"}, {"frequency_cm-1": 291, "symmetry": "Bu (⊥ b)", "relative_intensity": 0, "raman_active": false, "kinetic_energy": "O 93%"}, {"frequency_cm-1": 317, "symmetry": "Au (∥ b)", "relative_intensity": 20, "raman_active": false, "kinetic_energy": "Sb 50%, O 39%"}, {"frequency_cm-1": 325, "symmetry": "Bu (⊥ b)", "relative_intensity": 23, "raman_active": false, "kinetic_energy": "Sb 49%, O 32%, Co 19%"}, {"frequency_cm-1": 354, "symmetry": "Bu (⊥ b)", "relative_intensity": 16, "raman_active": false, "kinetic_energy": "Co 40%, Sb 36%, O 24%"}, {"frequency_cm-1": 384, "symmetry": "Bg", "relative_intensity": null, "raman_active": true, "kinetic_energy": "O 99%"}, {"frequency_cm-1": 386, "symmetry": "Ag", "relative_intensity": null, "raman_active": true, "kinetic_energy": "O 100%"}, {"frequency_cm-1": 405, "symmetry": "Ag", "relative_intensity": null, "raman_active": true, "kinetic_energy": "O 100%"}, {"frequency_cm-1": 513, "symmetry": "Ag", "relative_intensity": null, "raman_active": true, "kinetic_energy": "O 100%", "motion": "stretches Sb–O and Co–O"}, {"frequency_cm-1": 538, "symmetry": "Bg", "relative_intensity": null, "raman_active": true, "kinetic_energy": "O 100%", "motion": "stretches Sb–O and Co–O"}, {"frequency_cm-1": 616, "symmetry": "Bu (⊥ b)", "relative_intensity": 84, "raman_active": false, "kinetic_energy": "O 96%", "motion": "stretches Sb–O and Co–O"}, {"frequency_cm-1": 625, "symmetry": "Au (∥ b)", "relative_intensity": 55, "raman_active": false, "kinetic_energy": "O 92%", "motion": "stretches Sb–O and Co–O"}, {"frequency_cm-1": 639, "symmetry": "Bu (⊥ b)", "relative_intensity": 54, "raman_active": false, "kinetic_energy": "O 93%", "motion": "stretches Sb–O and Co–O"}, {"frequency_cm-1": 761, "symmetry": "Ag", "relative_intensity": null, "raman_active": true, "kinetic_energy": "O 100%", "motion": "stretches Sb–O and Co–O"}]}, "ground_state": {"method": "r²SCAN+U", "program": "dft", "energy_above_hull_meV_per_atom": 5, "magnetic_order": "antiferromagnetic", "kind_of_order_is_decided_in_this_method": false}, "notes_on_the_results": {"notes": ["The second strongest line, at 616 cm⁻¹, is 84% as strong as the strongest, so a small error could make them change places.", "The Born charges, as means over directions and each element's atoms, are 2.52 for Sr, 4.23 for Co, 5.70 for Sb and −2.50 for O. A line's dipole needn't follow from the mean Born charges, since their principal values run from −4.46 to −1.75 for O."]}, "run_times": {"this_property": ["r²SCAN+U finite-difference Γ-point phonons with their ground state (20 atoms, 72 k-points, spin-polarised): 14 min on 16 vCPUs (Intel Xeon).", "r²SCAN+U single point with Berry-phase polarisation, 19 runs (20 atoms, 100 k-points, spin-polarised): 13 to 71 s each on 16 vCPUs, summing to 11 min.", "HSE06 single point (20 atoms, 24 k-points, spin-polarised): 2.8 min on 16 vCPUs (AMD EPYC).", "HSE06 DFPT permittivity and Born charges with their ground state (20 atoms, 24 k-points, further k-points of its own for the field's response, spin-polarised): 2.3 min on 32 vCPUs (AMD EPYC).", "Together these used 8.7 vCPU-hours."]}}